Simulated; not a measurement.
{"formula": "La2Ni3AuGe4", "space_group": "P-4m2", "property": "optical response and colour of a metal", "method": {"name": "r²SCAN", "program": "dft", "known_error": "In our tests on 21 metals, its reflectance near 633 nm missed the measured one by 4 percentage points in the median, but by 19 to 28 in copper, TiN and AuAl₂, and in an earlier test by 38 in VN."}, "notes": ["The spectrum is that of independent particles, without local fields or spin–orbit coupling. The free electrons' damping isn't calculated, but taken as 0.1 eV. The transitions between bands are smeared by 0.1 eV, and their lifetimes, which would smooth peaks and dips, are left out.", "A reflectance is a flat surface's at normal incidence, and the colour is that of its mirror reflection in daylight. They and ε are means over polarisations. The film is free-standing and has that mean ε, and the sunlight is AM1.5G. The sphere is far smaller than the wavelength, and a value for a range is a mean over photon energy.", "r²SCAN misplaces the f levels of La, so the transitions from or to them are unreliable.", "The lowest plasmon is taken as the first energy at which ε₁ rises through zero with an ε₂ under 2, or under 5 if that zero is sharp. The strongest peak of energy loss can lie far higher. Over 8 eV ε₁ often grazes zero, so the plasmon can be many eV wide, and another zero could have counted. Its energy hasn't been tested against measurement."], "values": {"unscreened_plasma_energy_of_free_electrons_eV": 4.54, "least_unscreened_plasma_energy_over_polarisations_eV": 3.8, "polarisation_of_plasmon_and_onset": "across c", "lowest_plasmon_eV": 15.06, "interband_onset_eV": null, "reflectance_percent": {"450 nm": 42, "550 nm": 48, "633 nm": 46, "650 nm": 46}, "permittivity_at_633_nm": {"ε1": 2.3, "ε2": 14}, "interband_ε2": {"0.5 eV": 46, "0.75 eV": 36, "1 eV": 26, "1.25 eV": 22, "1.5 eV": 16, "2 eV": 15, "3 eV": 11, "5 eV": 9.5}, "colour_CIELAB": {"L*": 74, "a*": -2, "b*": 6, "C*": 6}, "sunlight_absorbed_by_an_opaque_piece_percent": 45, "daylight_through_a_10_nm_film_percent": 31, "width_of_hyperbolic_range_eV": 0.0, "absorption_of_a_small_sphere_in_water_um2_per_um3": {"400 to 700 nm": 18, "700 to 1350 nm": 7.4}, "mean_interband_ε2_from_800_to_2500_nm": 28}, "structure": {"cell": {"a": 4.254, "c": 9.906}, "sites": [["La", "2g", 0, 0.5, 0.257], ["Ni", "1a", 0, 0, 0], ["Ni", "2g", 0, 0.5, 0.6148], ["Au", "1b", 0.5, 0.5, 0], ["Ge", "1c", 0.5, 0.5, 0.5], ["Ge", "1d", 0, 0, 0.5], ["Ge", "2g", 0, 0.5, 0.8563]], "relaxed_in": "r²SCAN", "starting_structure": "a calculated one from the Alexandria database"}, "ground_state": {"method": "r²SCAN", "program": "dft", "energy_above_hull_meV_per_atom": 20, "magnetic_order": "none"}, "notes_on_the_results": {"notes": ["The free electrons' plasma energy is 4.54 eV (4.9 across c and 3.8 along c). The plasmon is given for light polarised across c, where the crystal conducts best. That polarisation's ε₁ first rises through zero at 1.77 eV, but with an ε₂ of 15 that is too damped to count as a plasmon. The lowest zero that is sharp, or has little loss, is the plasmon at 15.06 eV.", "Up to 8 eV, the mean ε₂ of the transitions between bands has a local peak of 13 at 4.2 eV. For light polarised across c, the ε₂ of the transitions between bands is already over 1 at 0.3 eV, the lowest energy that is looked at, so no onset is given. A clear window, in which it stays under 1 just above the plasmon, is looked for only where the plasmon lies under 5 eV.", "At 633 nm, depending on the polarisation, it reflects 47% across c and 43% along c, a contrast of 5 points by the unrounded values.", "The absorption of a small sphere of it in water has no strong, clear peak between 0.5 and 5 eV, but rises to 52 μm² per μm³ by 5 eV. The sphere's plasmon needs ε₁ near −3.5 and a small ε₂.", "From 5.33 eV to 6.15 eV, ε₁ is negative for one polarisation and positive for another, and that is the widest of several such stretches. But to count as hyperbolic it has to be larger in size than ε₂ in both, and no such range is 0.05 eV wide. Within that stretch it comes nearest at 5.72 eV, where ε is −1.6 + 8.5i across c and 0.78 + 7.5i along c."]}, "run_times": {"this_property": ["r²SCAN single point with independent-particle optics (10 atoms, 294 k-points, 147-point k-mesh for the optics, 170 bands, k·p interpolation between the k-points): 2.0 min on 4 vCPUs (AMD EPYC)."]}}